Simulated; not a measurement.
{"formula": "Zr4MnPd3", "space_group": "P4/mmm", "property": "magnetic moments under pressure", "method": {"name": "r²SCAN, from cells of slightly less and more volume with the shape and atoms relaxed, at 0 K", "program": "dft", "known_error": "In our tests of r²SCAN on three strongly magnetic metals, the net moment's fall with pressure was within 12% of the measured one in two of them, but three times too small in YFe₂, and in 29 crystals whose d ln m/d ln V was 1 or more, another meta-GGA found no magnetic order in half, and typically differed by a factor of two in the rest."}, "notes": ["The remaining notes are on the crystal's structure and ground state.", "r²SCAN can give a metal moments that are too large, or that the real one lacks, and can choose the wrong order."], "values": {"log_moment_slope_with_log_volume": 1.35, "hydrostatic_bulk_modulus_GPa": 123}, "structure": {"cell": {"a": 3.232, "c": 14.21}, "sites": [["Zr", "2g", 0, 0, 0.1244], ["Zr", "2g", 0, 0, 0.375], ["Mn", "1c", 0.5, 0.5, 0], ["Pd", "1d", 0.5, 0.5, 0.5], ["Pd", "2h", 0.5, 0.5, 0.2486]], "relaxed_in": "r²SCAN", "starting_structure": "a guess, made by putting other elements into a known structure and scaling its cell"}, "ground_state": {"method": "r²SCAN", "program": "dft", "energy_above_hull_meV_per_atom": 85, "magnetic_order": "antiferromagnetic"}, "notes_on_the_results": {"notes": ["With 2% less and more volume (steps of 0.02 in ln V), and the shape and atoms relaxed, in the same magnetic order, the pressure changes by +2.57 and −2.37 GPa, which is a bulk modulus of 123 GPa. Each 1% of volume changes a by 0.36% and c by 0.29%.", "The integral of the spin density's size, which is 0.75 μB per atom, changes by −2.77% when squeezed and by +2.61% when stretched, so d ln m/d ln V is 1.35."]}, "run_times": {"this_property": ["r²SCAN relaxation in a fixed cell, 7 runs (16 atoms, 288 k-points, spin-polarised): from 36 s (2 steps) to 1.7 min (3 steps) on 16 vCPUs (Intel Xeon), summing to 8.4 min."]}}